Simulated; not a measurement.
{"step": "Ir(EtCp)(cod)* → Ir(cyclo[C(CHCH3)CHCHCHCH])(cod)* + H*", "covered_by": "O*, 14 in the cell, or 7.7 a nm²", "abbreviations": {"EtCp": "ethylcyclopentadienyl, C7H9", "cod": "1,5-cyclooctadiene, C8H12"}, "face": "Ir(211)", "about": "Part of a network of reactions for the thermal atomic layer deposition of Ir on itself. The slab was cut from the crystal at rev-vdW-DF2's lattice (a = 3.859 Å), and is 8.5 Å thick, with its lowest 50% of atoms held. It has (111) terraces three atoms wide, between (100) steps. In rev-vdW-DF2's tests of this slab with Cl, CO and an adatom, a finer k-mesh than the energies' moved an energy of adsorption by up to 0.008 eV (0.4%), a wider cell (where the site was the same) by 0.009 eV (0.5%), and more held layers by 0.02 eV (1.2%), where the percentages are of those energies' mean size.", "method": "Plane-wave PAW DFT in our DFT code. rev-vdW-DF2 made the structures and vibrations, from starts that learned potentials proposed, and r²SCAN+rVV10, optB88-vdW and RPBE are single points on those structures. optB88-vdW is close kin to rev-vdW-DF2, so their agreement shows little. RPBE has no dispersion, so it binds large fragments too weakly, to the slab and to each other. A star marks what is adsorbed. Energies are electronic, with no zero-point energy unless they say so. PET-MAD ran with D3 dispersion. The slab is Ir120, with its lowest 60 atoms held, in a cell of 1.82 nm² by 30 Å, with a dipole correction. Its k-mesh is 2×2 shifted for structures and 2×2 shifted for energies, which are extrapolated from a Gaussian smearing of 0.2 eV. Each energy had a search for lower electronic states. rev-vdW-DF2's also tested for a magnet, and the other methods have spin only where it found one. In a bond or a structure the slab's atoms are marked (s) and the layer's (l), and z is from the slab's highest atom under the layer alone. Atoms count as bonded within 1.22 times the sum of their covalent radii plus 0.1 Å, and hollows of different stacking aren't told apart. Wavenumbers are with the slab held still, so by the reduced mass the stretch of a bond to one of its atoms is too low, by up to about half where that atom is much the lighter. The layer is held still too, so the stretch of a heavy atom's bond to one of its light atoms can be several times too low. The layer's copies are spectators, and whatever the equation names is added to them. Every structure has that same count, which stay whole on the slab but are arranged anew, and its energy is taken against the layer alone, as its own search arranged it, which needn't be the lowest way. What is added can squeeze the spectators into the rest of a small cell, which can cost more than on a wide face at this coverage. Only a metal atom that is added, bare or in a complex, may bond to spectators, and not if one of its ligands is their like. Any other bond to one counts as another species, and so as another step. Whether such a layer would form, or last at a process's temperature, isn't tested here. Each reactant and product is at its lowest found, in a cell of its own with the whole layer. But Ir(EtCp)(cod)* was sought by landing the free molecule, so a lower form may lie behind a barrier. A path may pass through such a form, and the values still count from the given one.", "the_layer_alone_in_rev-vdW-DF2": {"copies_by_their_bonds": {"O to 2 Ir": 10, "O to 3 Ir": 4}}, "search": "The learned potential PET-MAD began 18 scans and 40 guesses with the bonds half made, tried tops in 112 further arrangements of the spectators, and refined the lowest. A further search put DFT's top on the clean face among the spectators. DFT tried only the lowest few paths, and a lower one may exist. Moves between sites, of the spectators too, are taken to be faster than the step.", "known_errors": ["Against 15 barriers of small molecules on Ru, Rh, Ir and NiAl, derived from measurements (three are those of functionals that match molecular beams, one of them RPBE), the mean absolute error was 0.41 eV (46% of the mean size) in rev-vdW-DF2, 0.50 (55%) in r²SCAN+rVV10, 0.35 (39%) in optB88-vdW and 0.16 (18%) in RPBE. On average rev-vdW-DF2 put the 7 from the gas 0.56 eV (77%) too low, the 5 splittings on the surface 0.29 eV (31%) too low and the 3 recombinations 0.28 eV (22%) too high. In rev-vdW-DF2, 29 differences between them of over 0.2 eV (0.87 on average) were 58% off, and 86% had the right sign. So rev-vdW-DF2 missed our pass mark (0.2 eV and 25%, with differences under 50% off and 85% right in sign). RPBE met it. Trends between faces are barely tested. No measured case had a halogen, a precursor or a large ligand, or was on Mo or a silicide.", "In all 26 whole reactions that were checked against tabulated enthalpies (of metal halides, carbonyls and RuO₄), all four methods put the way from the gaseous precursor to the film too far uphill, by a mean 1.6 to 1.9 eV a molecule (47% to 57% of the mean size). Their spread doesn't show this error, and how it's shared among the steps is unknown.", "That check is of clean faces. Among spectators only two values were checked, water's binding among O on Ru and CO's barrier to burning among O on Rh (with 0.44 of a layer, against the measured 0.5), and the mean absolute error was 0.18 eV (20% of the mean size) in rev-vdW-DF2, 0.33 (37%) in r²SCAN+rVV10, 0.18 (21%) in optB88-vdW and 0.27 (30%) in RPBE. These are too few for a pass.", "A lower arrangement may exist. A fragment that is no step's reactant has seldom had such a start.", "Of 161 random states and tops on covered faces, a search twice as long from another seed found one lower by over 0.1 eV for 29 (18%), by 1.12 eV at most, and only a higher one for 25. It found one for 1 of the 2 that had none.", "In 14 random cases with no spin in the narrower cells, VASP's r²SCAN+rVV10 gave the saddles' heights over their two ends within 0.008 eV of this program's on average (1.0% of their mean size), and 0.04 eV at worst."], "outcome": "The top is a saddle that was converged on DFT's forces, with a negative curvature along its mode. DFT relaxations from its two sides gave the structures before and after it. Those could stop at 0.05 eV/Å, so either may be a shelf and no true minimum.", "top_above_the_reactants_eV": {"covered": {"rev-vdW-DF2": 1.27, "r²SCAN+rVV10": 1.35, "optB88-vdW": 1.3, "RPBE": 1.29, "range": "0.08 eV, 6% of their mean size (0.08 eV without RPBE)"}, "clean": {"rev-vdW-DF2": 0.73, "r²SCAN+rVV10": 0.7, "optB88-vdW": 0.81, "RPBE": 0.81}}, "top_above_the_free_molecule_eV": {"covered": {"rev-vdW-DF2": -1.05, "r²SCAN+rVV10": -1.39, "optB88-vdW": -1.31, "RPBE": 0.92, "range": "2.31 eV, 198% of their mean size (0.34 eV without RPBE)", "signs": "differ, but only by RPBE's"}, "clean": {"rev-vdW-DF2": -3.62, "r²SCAN+rVV10": -4.44, "optB88-vdW": -3.35, "RPBE": 0.2}}, "rise_of_the_top_from_the_clean_face_eV": {"rev-vdW-DF2": 2.56, "r²SCAN+rVV10": 3.06, "optB88-vdW": 2.04, "RPBE": 0.72, "range": "2.34 eV, 112% of their mean size (1.02 eV without RPBE)", "signs": "agree"}, "rates": {"about": "By transition-state theory, at kT/h over the highest in free energy of the top and the two sides, with no tunnelling, diffusion or count of equivalent paths. Where two fragments meet, a constant is per site, and is to be multiplied by both coverages. The adsorbate's atoms vibrate harmonically on a rigid slab, with imaginary modes and those under 50 cm⁻¹ raised to that, which understates the entropy of what is loosely bound. They leave out the layer's own vibrations and the entropy of its arrangements. The products apart have no energy here, so no rise to them is counted.", "°C": [200, 300, 400], "forward": {"rev-vdW-DF2_zero_point_change_to_the_top_eV": -0.15, "rev-vdW-DF2_prefactor_over_the_top_at_300_°C_per_s": "5.1e+12", "log10_rate_constant_per_s": {"rev-vdW-DF2": [0.7, 2.8, 4.3], "r²SCAN+rVV10": [-0.1, 2.2, 3.8], "optB88-vdW": [0.4, 2.6, 4.2], "RPBE": [0.5, 2.7, 4.2], "range": [0.8, 0.6, 0.5], "range_without_RPBE": [0.8, 0.6, 0.5]}}, "from_the_gas": {"about": "Of an ideal gas that is trapped at every collision, and then either leaves or takes this step, on 15 sites a nm². It assumes a free way to where the path begins, which may be a ready hole in the layer, so the real chance may be orders of magnitude lower.", "collisions_per_site_and_s_at_10_Pa": [4100.0, 3700.0, 3400.0], "log10_chance_per_collision_if_the_way_in_is_free": {"rev-vdW-DF2": [0.0, 0.0, 0.0], "r²SCAN+rVV10": [0.0, 0.0, 0.0], "optB88-vdW": [0.0, 0.0, 0.0], "RPBE": [-14.8, -13.1, -11.9], "range": [14.8, 13.1, 11.9], "range_without_RPBE": [0.0, 0.0, 0.0]}}}, "in_rev-vdW-DF2": {"apart": {"Ir(EtCp)(cod)*": "C to 1 Ir"}, "along_the_path": {"before": {"eV_against_the_top_on_the_structures_mesh": -1.13, "parting_C6–H8_Å": 1.1, "bonded": "C to 1 Ir"}, "top": {"eV_against_the_top_on_the_structures_mesh": 0.0, "parting_C6–H8_Å": 1.64, "bonded": "H to 1 Ir"}, "after": {"eV_against_the_top_on_the_structures_mesh": -0.49, "parting_C6–H8_Å": 3.27, "bonded": "H to 2 Ir"}}, "at_the_top": {"bonds_to_the_slab_Å": {"H8–Ir(s)": [1.72]}, "own_bonds_Å": {"C2–C6": 1.5, "Ir1–C9": 2.26, "C6–C9": 1.41, "Ir1–C10": 2.19, "C9–C10": 1.46, "Ir1–C12": 2.27, "C10–C12": 1.43, "Ir1–C14": 2.29, "C12–C14": 1.43, "Ir1–C16": 2.25, "C9–C16": 1.46, "C14–C16": 1.42, "Ir1–C18": 2.17, "Ir1–C20": 2.14, "C18–C20": 1.43, "C20–C22": 1.51, "C22–C25": 1.54, "Ir1–C28": 2.14, "C25–C28": 1.53, "Ir1–C30": 2.14, "C28–C30": 1.43, "C30–C32": 1.51, "C18–C35": 1.52, "C32–C35": 1.54}, "bader_charge_e": 0.85, "bader_charges_e": {"Ir1": 0.55, "C2": 0.03, "C6": -0.02, "C9": -0.06, "C10": -0.14, "C12": -0.07, "C14": -0.05, "C16": -0.08, "C18": -0.08, "C20": -0.09, "C22": 0.06, "C25": 0.05, "C28": -0.1, "C30": -0.08, "C32": 0.06, "C35": 0.05}, "work_function_eV": {"the_layer_alone": 6.82, "with_it": 4.84}, "wavenumbers_cm-1": "517i 23 26 43 45 49 58 95 107 148 163 175 176 194 230 249 252 295 311 324 374 384 393 445 473 483 504 514 563 578 612 656 676 686 773 793 798 810 821 826 828 848 857 876 881 887 891 898 920 925 960 970 986 990 991 1001 1032 1042 1049 1059 1073 1085 1144 1159 1164 1169 1198 1200 1215 1222 1268 1283 1287 1300 1314 1317 1345 1347 1355 1359 1379 1402 1410 1413 1425 1429 1435 1439 1445 1468 1509 2905 2908 2932 2951 2959 2961 2967 2989 2999 3004 3007 3013 3028 3030 3036 3063 3117 3138 3149 3161", "to_the_nearest_spectators_Å": ["H11–O(l) 1.99", "H3–O(l) 2.19", "H4–O(l) 2.20"], "structure_Å": "Ir1 0.00 0.00 4.36; C2 -1.01 3.19 2.75; H3 -1.12 4.16 2.24; H4 -1.80 2.52 2.38; H5 -1.19 3.38 3.82; C6 0.36 2.63 2.59; H7 1.19 3.29 2.90; H8 0.50 2.88 0.97; C9 0.66 1.25 2.61; C10 -0.22 0.16 2.19; H11 -1.20 0.26 1.74; C12 0.46 -1.08 2.42; H13 0.08 -2.06 2.17; C14 1.71 -0.79 3.06; H15 2.44 -1.52 3.39; C16 1.83 0.62 3.21; H17 2.68 1.15 3.63; C18 -1.77 -1.14 4.89; H19 -2.08 -1.69 4.00; C20 -2.05 0.26 4.91; H21 -2.60 0.65 4.04; C22 -2.18 1.09 6.17; H23 -2.20 2.15 5.87; H24 -3.16 0.90 6.65; C25 -1.02 0.86 7.16; H26 -0.86 1.77 7.74; H27 -1.27 0.07 7.88; C28 0.27 0.50 6.43; H29 1.08 1.23 6.53; C30 0.69 -0.85 6.21; H31 1.77 -1.03 6.15; C32 -0.12 -2.08 6.58; H33 0.34 -2.94 6.07; H34 -0.04 -2.28 7.66; C35 -1.60 -1.98 6.15; H36 -2.00 -2.98 5.96; H37 -2.21 -1.55 6.96; Ir(s) 0.45 3.40 -0.66; O(l) -3.13 -0.01 1.35; O(l) -0.90 4.74 0.14; O(l) -3.74 2.64 1.34"}}, "notes": ["Ir(EtCp)(cod)* is bound differently on the clean face (Ir to 5 Ir; C to 1 Ir (×5)), so the two faces' values are of unlike states.", "The two faces' tops are bound in unlike ways, so their difference includes a change of path."], "doubts": ["The barrier to getting through the layer from the gas has no estimate here, and may be what limits this step."], "notes_on_the_results": {"doubts": ["Ir(EtCp)(cod)* on the clean face has a ring that lies on the slab, and holds its Ir by only one carbon, so it's well on the way to splitting."]}, "run_times": ["a search for a fragment's layers with the learned potential PET-MAD (158 atoms): 4,424 s on 16 vCPUs (AMD EPYC).", "anneals by molecular dynamics, and relaxations with a learned potential, and not DFT (134 atoms): 85 s on one shared H100.", "relaxations with a learned potential, and not DFT (134 atoms): 1 s on one shared H100.", "rev-vdW-DF2 relaxation of a slab in our DFT code, 4 runs (134 atoms): 183 to 268 s each on 16 vCPUs (AMD EPYC, Intel Xeon).", "rev-vdW-DF2 single point on a slab in our DFT code, with a search for lower electronic states, 4 runs (134 to 171 atoms): 190 to 1,810 s each on 16 vCPUs (AMD EPYC, Intel Xeon).", "a search for a fragment's poses with the learned potential PET-MAD (157 atoms): 911 s on 16 vCPUs (AMD EPYC).", "a search for a step's saddles with the learned potential PET-MAD, 3 runs (157 to 171 atoms): 875 to 3,218 s each on 16 vCPUs (AMD EPYC, Intel Xeon).", "a search for a fragment's poses among spectators with the learned potential PET-MAD (171 atoms): 854 s on 16 vCPUs (AMD EPYC).", "rev-vdW-DF2 search for a saddle and its ends in our DFT code, with the learned potential PET-MAD choosing the steps, 2 runs (171 atoms): 6,753 to 19,139 s each on 16 vCPUs (AMD EPYC, Intel Xeon).", "r²SCAN+rVV10 single point on a slab in our DFT code, with a search for lower electronic states, 2 runs (134 to 171 atoms): 446 to 558 s each on 16 vCPUs (AMD EPYC, Intel Xeon).", "optB88-vdW single point on a slab in our DFT code, with a search for lower electronic states, 2 runs (134 to 171 atoms): 206 to 222 s each on 16 vCPUs (AMD EPYC).", "RPBE single point on a slab in our DFT code, with a search for lower electronic states, 2 runs (134 to 171 atoms): 120 to 336 s each on 16 vCPUs (Intel Xeon).", "rev-vdW-DF2 relaxation of a held top in our DFT code, with the learned potential PET-MAD choosing the steps (171 atoms): 365 s on 16 vCPUs (AMD EPYC).", "rev-vdW-DF2 force constants of an adsorbate by finite differences in our DFT code, 7 runs (171 atoms): 1,735 to 3,046 s each on 16 vCPUs (AMD EPYC, Intel Xeon)."]}